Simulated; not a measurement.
{"material": "amorphous SiO₂/largely crystalline HfO₂ with an oxide layer of 75% Na and 25% Sn", "family": "dipole layers between amorphous silica and largely crystalline hafnia", "design": {"dopant": "Sn", "codopant": "Na", "share": 75}, "added_cations_1e14_per_cm2": {"Na": 5.44, "Sn": 1.81}, "method": "Learned potentials made this structure. NEP89 quenched the two films, and PET-MAD relaxed them, and then, with every mass set to 25 u, melted the middle of the stack at 5000 K, held it at 3200 K for 4.5 ps, cooled it to 1400 K in 9 ps and then to 100 K, and relaxed it. r²SCAN at 500 eV (PAW, Γ point, dipole correction) then relaxed it for up to 12 steps, towards 0.12 eV/Å. Atoms tagged 0 stayed where the potentials put them, and those tagged 2 moved as one body. The undoped stacks' and crystalline oxides' values were calculated beforehand in the DFT code, with the same PAW files. A threshold shift is the vacuum step of a blank, which is the same stack with a layer of HfO₂, less this stack's.", "check_against_measurements": "This method missed its check: for six elements, differences between mean shifts were 0.32 V off, where 0.25 was allowed and predicting no change gives 0.44. That supports a large change's direction, and not its size. The other quantities are unchecked. No measured shift was compared for Na. No measured shift was compared for Sn.", "limits": "There is no silicon channel, gate metal or fixed charge, and the layer was put at the interface by hand. The potentials have no explicit long-range electrostatics. PET-MAD's energies favour large dipoles more than r²SCAN's do, so it probably exaggerates differences between layers. The slab's free faces can set its gap. The melt's height is fixed by an assumed volume for each oxide, which the added thickness mostly repeats.", "note": "This is one small glass. Its step scatters from glass to glass by 0.6 to 1.2 V, depending on the layer, so only the mean of many is a prediction. A state's shares are as the DFT code divides it among the atoms, and another division would give other shares.", "zero_of_the_shifts": "The blank only adds HfO₂ to HfO₂, which should shift nothing, yet its vacuum step lies 0.26 ± 0.05 V from that of the stack with no layer, for an unknown cause. So the zero of these shifts is unsure by about that much, and those from the blank were mostly more negative than the measured ones.", "threshold_shift_of_all_cells_V": {"mean": -1.238, "standard_error": 0.077, "cells": 121, "mean_from_the_stack_with_no_layer": -0.966}, "r2SCAN": {"vacuum_step_hafnia_less_silica_eV": -0.565, "slab_gap_eV": 3.043, "highest_filled_state_shares": {"O": 0.94, "Si": 0.04, "Hf": 0.0, "Na": 0.01, "Sn": 0.0}, "lowest_empty_state_shares": {"O": 0.59, "Si": 0.07, "Hf": 0.05, "Na": 0.05, "Sn": 0.23}, "threshold_shift_V": -1.29, "largest_force_left_eV_per_angstrom": 0.089, "dopants": {"Na": {"effective_coordination_number": 4.79, "oxygen_bond_angstrom": 2.385, "share_of_its_oxygens_on_Si": 0.81, "share_of_its_oxygens_on_Hf": 0.39}, "Sn": {"effective_coordination_number": 4.95, "oxygen_bond_angstrom": 2.028, "share_of_its_oxygens_on_Si": 0.67, "share_of_its_oxygens_on_Hf": 0.22}}, "Si_O_Si_bridges": 40, "oxygens_on_one_Si": 16, "O_O_bonds": 0}, "structure_from_the_learned_potentials": {"cell_angstrom": [10.5, 10.5, 28.0], "elements": "O O O O O O O O O O Si O O Si O Si O Si Si Si O O Si O Si Si O O O O O O O O O Si Si Si Si O O O O Si Si Si Si O O O O O O Si O Si Si Si O Si Si O O O Si O O O O O O O Hf O O Hf O O O Hf Hf O Hf O Hf Hf Hf Hf O Hf O O Hf O O O Hf Hf Hf O O O O O O O O O O O O Hf Hf O Hf Hf O O O Hf O O Hf O O O O O Hf O O O O O O Hf O O Hf O O O O Hf O O Na O O O Na Sn Na Sn O Na Na O Na", "tags": "000000101001100110010111001110000001011111110011010100101011101010111111111211222211112211212122112222211112221211221211111121212122122122112222111111111111111", "positions_angstrom": [[5.554, 1.892, 6.041], [6.562, 4.452, 5.532], [10.26, 9.547, 7.478], [0.335, 1.472, 8.597], [4.855, 10.169, 7.405], [3.696, 0.195, 5.065], [10.103, 3.711, 11.329], [0.95, 10.071, 5.151], [0.667, 9.462, 12.999], [6.982, 8.707, 7.506], [5.445, 3.518, 6.335], [7.042, 7.044, 12.456], [4.71, 0.95, 11.26], [2.313, 3.588, 5.968], [0.058, 5.784, 7.744], [4.317, 6.382, 9.379], [4.814, 5.048, 12.905], [0.138, 5.9, 6.129], [1.889, 1.726, 8.201], [10.085, 2.117, 15.648], [4.656, 7.613, 8.31], [0.99, 5.632, 10.224], [0.089, 9.782, 14.553], [8.082, 4.162, 9.627], [2.177, 0.62, 5.525], [10.296, 10.442, 8.807], [2.94, 7.45, 17.202], [2.086, 0.714, 11.838], [7.831, 2.202, 11.08], [8.821, 9.131, 5.448], [3.919, 3.954, 5.877], [5.776, 3.847, 7.925], [0.394, 7.495, 5.779], [2.238, 0.575, 7.133], [6.264, 9.827, 5.265], [5.622, 10.089, 11.27], [7.304, 8.705, 5.893], [3.217, 1.613, 11.062], [1.397, 6.262, 8.778], [7.881, 6.162, 17.093], [8.782, 0.168, 9.442], [5.768, 5.537, 9.631], [5.069, 9.096, 12.37], [4.266, 4.752, 16.295], [7.601, 5.665, 5.975], [6.919, 4.729, 8.729], [8.407, 0.703, 10.933], [10.395, 0.923, 14.598], [7.612, 5.646, 7.597], [4.035, 7.007, 10.847], [9.173, 5.46, 5.528], [9.76, 0.698, 11.813], [2.057, 3.175, 7.516], [10.387, 9.056, 5.935], [0.672, 9.872, 10.114], [5.102, 0.3, 5.921], [8.269, 6.014, 12.836], [5.566, 8.991, 8.271], [1.55, 7.789, 8.602], [0.67, 10.411, 11.672], [8.519, 3.669, 11.109], [7.103, 7.134, 5.438], [9.68, 6.211, 11.987], [1.957, 2.213, 5.102], [0.387, 5.157, 11.608], [1.336, 4.87, 5.619], [5.65, 9.539, 9.759], [1.287, 9.293, 15.533], [3.285, 3.126, 11.529], [3.026, 5.627, 8.728], [2.866, 1.468, 9.465], [7.207, 10.351, 11.62], [4.512, 1.6, 15.868], [10.387, 6.802, 16.935], [7.129, 8.901, 18.035], [1.299, 7.128, 21.403], [8.569, 2.682, 15.698], [1.301, 4.724, 18.853], [8.298, 5.762, 22.879], [10.049, 4.463, 22.508], [4.801, 1.879, 21.406], [4.801, 5.759, 22.875], [9.969, 5.748, 18.648], [8.285, 1.311, 19.098], [1.385, 3.142, 17.672], [8.291, 8.039, 16.578], [6.547, 9.712, 22.505], [6.552, 4.466, 22.506], [0.706, 3.299, 15.724], [6.302, 0.06, 18.702], [6.547, 8.239, 21.113], [3.327, 4.38, 17.621], [1.298, 1.877, 21.407], [1.211, 7.135, 19.226], [1.298, 8.568, 22.928], [8.297, 0.51, 22.882], [4.717, 8.234, 16.039], [10.209, 0.322, 18.799], [10.047, 9.713, 22.506], [3.05, 2.989, 21.122], [10.049, 2.989, 21.12], [8.296, 8.569, 22.925], [4.802, 3.319, 22.932], [5.159, 6.052, 16.755], [1.518, 9.811, 18.677], [4.782, 6.77, 19.307], [5.282, 3.54, 15.944], [4.795, 0.51, 22.878], [10.049, 8.239, 21.116], [3.049, 8.24, 21.116], [2.958, 1.728, 17.159], [8.298, 7.127, 21.401], [2.948, 6.073, 18.747], [9.717, 9.253, 17.718], [4.798, 7.128, 21.401], [3.05, 4.463, 22.508], [1.309, 1.795, 19.26], [1.3, 5.758, 22.876], [9.22, 9.031, 14.913], [6.574, 5.985, 18.614], [4.826, 1.525, 19.367], [6.723, 4.059, 18.43], [1.125, 8.338, 17.322], [3.113, 4.957, 15.17], [8.3, 3.32, 22.932], [4.108, 7.586, 14.299], [10.046, 5.71, 20.92], [4.475, 10.164, 15.454], [8.299, 1.876, 21.408], [6.396, 1.294, 17.114], [1.298, 3.317, 22.935], [3.041, 0.461, 20.921], [9.592, 3.864, 18.08], [3.049, 5.712, 20.922], [10.044, 0.461, 20.922], [3.174, 0.523, 18.821], [4.798, 8.567, 22.929], [6.546, 0.461, 20.922], [7.895, 2.732, 17.644], [4.51, 9.717, 18.152], [1.296, 0.509, 22.88], [6.55, 5.711, 20.918], [6.552, 2.99, 21.119], [3.047, 9.714, 22.506], [8.341, 6.752, 19.392], [7.732, 4.517, 12.237], [7.099, 4.85, 15.338], [3.628, 2.218, 14.204], [1.424, 4.934, 12.842], [10.344, 1.49, 17.17], [5.581, 3.678, 11.348], [5.006, 7.015, 12.602], [3.133, 9.746, 13.672], [3.169, 4.023, 13.397], [6.609, 8.209, 15.53], [7.376, 9.054, 13.59], [2.826, 9.373, 8.892], [8.633, 6.011, 14.363], [0.319, 5.524, 14.916]]}, "structure_after_r2SCAN": {"cell_angstrom": [10.5, 10.5, 28.0], "elements": "O O O O O O O O O O Si O O Si O Si O Si Si Si O O Si O Si Si O O O O O O O O O Si Si Si Si O O O O Si Si Si Si O O O O O O Si O Si Si Si O Si Si O O O Si O O O O O O O Hf O O Hf O O O Hf Hf O Hf O Hf Hf Hf Hf O Hf O O Hf O O O Hf Hf Hf O O O O O O O O O O O O Hf Hf O Hf Hf O O O Hf O O Hf O O O O O Hf O O O O O O Hf O O Hf O O O O Hf O O Na O O O Na Sn Na Sn O Na Na O Na", "tags": "000000101001100110010111001110000001011111110011010100101011101010111111111211222211112211212122112222211112221211221211111121212122122122112222111111111111111", "positions_angstrom": [[5.554, 1.892, 6.041], [6.562, 4.452, 5.532], [10.26, 9.547, 7.478], [0.335, 1.472, 8.597], [4.855, 10.169, 7.405], [3.696, 0.195, 5.065], [10.077, 3.676, 11.301], [0.95, 10.071, 5.151], [0.58, 9.297, 12.844], [6.982, 8.707, 7.506], [5.445, 3.518, 6.335], [7.012, 6.98, 12.304], [4.686, 0.901, 11.258], [2.313, 3.588, 5.968], [0.058, 5.784, 7.744], [4.312, 6.388, 9.399], [4.832, 4.932, 12.94], [0.138, 5.9, 6.129], [1.889, 1.726, 8.201], [9.738, 1.82, 15.441], [4.656, 7.613, 8.31], [0.934, 5.634, 10.206], [-0.114, 9.526, 14.362], [8.051, 4.178, 9.668], [2.177, 0.62, 5.525], [10.296, 10.442, 8.807], [2.634, 7.127, 16.994], [2.054, 0.639, 11.807], [7.802, 2.173, 11.057], [8.821, 9.131, 5.448], [3.919, 3.954, 5.877], [5.776, 3.847, 7.925], [0.394, 7.495, 5.779], [2.238, 0.575, 7.133], [6.264, 9.827, 5.265], [5.596, 10.042, 11.272], [7.304, 8.705, 5.893], [3.193, 1.539, 11.049], [1.398, 6.255, 8.774], [7.677, 5.665, 16.898], [8.761, 0.16, 9.403], [5.764, 5.541, 9.611], [5.061, 9.038, 12.37], [4.103, 4.437, 16.212], [7.601, 5.665, 5.975], [6.919, 4.729, 8.729], [8.384, 0.676, 10.899], [10.078, 0.644, 14.389], [7.612, 5.646, 7.597], [4.04, 6.938, 10.892], [9.173, 5.46, 5.528], [9.762, 0.689, 11.732], [2.057, 3.175, 7.516], [10.387, 9.056, 5.935], [0.664, 9.822, 10.061], [5.102, 0.3, 5.921], [8.21, 6.006, 12.806], [5.566, 8.991, 8.271], [1.565, 7.778, 8.586], [0.64, 10.348, 11.611], [8.491, 3.631, 11.128], [7.103, 7.134, 5.438], [9.668, 6.152, 12.053], [1.957, 2.213, 5.102], [0.361, 5.116, 11.582], [1.336, 4.87, 5.619], [5.641, 9.527, 9.755], [1.038, 9.07, 15.399], [3.242, 3.081, 11.426], [3.019, 5.621, 8.745], [2.869, 1.406, 9.443], [7.186, 10.329, 11.598], [4.266, 1.326, 15.683], [10.104, 6.448, 16.651], [6.457, 8.385, 17.447], [0.949, 6.743, 21.147], [8.221, 2.382, 15.469], [0.964, 4.423, 18.461], [7.949, 5.378, 22.622], [9.7, 4.078, 22.251], [4.452, 1.494, 21.15], [4.452, 5.375, 22.619], [9.582, 5.393, 18.354], [7.909, 0.93, 18.832], [1.067, 2.768, 17.431], [8.051, 7.465, 16.068], [6.198, 9.327, 22.249], [6.202, 4.082, 22.25], [0.366, 2.996, 15.514], [5.947, -0.343, 18.42], [6.198, 7.854, 20.857], [3.18, 4.034, 17.526], [0.948, 1.492, 21.151], [0.847, 6.782, 18.98], [0.948, 8.183, 22.672], [7.947, 0.125, 22.626], [4.646, 8.005, 16.023], [9.814, -0.07, 18.518], [9.697, 9.329, 22.25], [2.7, 2.604, 20.865], [9.7, 2.604, 20.863], [7.946, 8.184, 22.669], [4.453, 2.934, 22.676], [4.963, 5.769, 16.608], [1.135, 9.458, 18.451], [4.448, 6.456, 19.079], [5.138, 3.24, 15.826], [4.446, 0.125, 22.622], [9.7, 7.854, 20.86], [2.699, 7.855, 20.86], [2.648, 1.391, 16.907], [7.949, 6.742, 21.144], [2.621, 5.746, 18.516], [9.278, 8.866, 17.463], [4.448, 6.743, 21.145], [2.7, 4.078, 22.252], [0.975, 1.437, 19.008], [0.95, 5.374, 22.62], [9.032, 8.717, 14.617], [6.253, 5.679, 18.394], [4.504, 1.09, 19.094], [6.382, 3.739, 18.308], [0.817, 7.979, 17.107], [2.928, 4.651, 15.113], [7.95, 2.935, 22.676], [3.863, 7.401, 14.246], [9.697, 5.326, 20.664], [4.422, 9.915, 15.266], [7.95, 1.492, 21.151], [6.093, 0.929, 16.9], [0.949, 2.932, 22.679], [2.692, 0.076, 20.665], [9.236, 3.464, 17.906], [2.699, 5.327, 20.665], [9.695, 0.076, 20.666], [2.792, 0.171, 18.572], [4.449, 8.183, 22.673], [6.196, 0.077, 20.665], [7.509, 2.447, 17.436], [4.11, 9.362, 17.867], [0.946, 0.124, 22.624], [6.201, 5.326, 20.662], [6.202, 2.605, 20.862], [2.698, 9.33, 22.25], [8.009, 6.481, 19.131], [7.739, 4.447, 12.31], [6.906, 4.429, 14.9], [3.498, 2.035, 14.006], [1.415, 4.855, 12.777], [10.02, 1.146, 16.931], [5.512, 3.674, 11.231], [4.991, 6.941, 12.687], [2.952, 9.404, 13.602], [3.143, 3.906, 13.294], [6.368, 7.676, 15.021], [7.132, 9.137, 13.542], [2.827, 9.383, 8.802], [8.459, 6.015, 14.38], [0.268, 5.243, 14.784]]}, "run_times": ["melt and quench of 2 cells with the learned potential PET-MAD, 64 runs (159 atoms): 3,221 to 5,228 s each on 4 vCPUs (AMD EPYC, Intel Xeon).", "r²SCAN relaxation, 124 runs (159 atoms): 97 to 925 s each on 16 vCPUs (AMD EPYC, Intel Xeon).", "HSE06 single point, 4 runs (159 atoms): 355 to 766 s each on 16 vCPUs (AMD EPYC, Intel Xeon)."]}